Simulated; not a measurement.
{"kind": "the pinning of a ferroelectric domain wall by a point defect", "material": "Hf₀.₅Zr₀.₅O₂ (ordered, in planes that alternate along c)", "phase": "the polar orthorhombic phase (Pca2₁), with its long axis a, its polar and spacer layers of oxygen stacked along b, and its polar axis c. Its non-polar parent is taken as the cubic fluorite", "condition": "on its own relaxed lattice", "wall": "180° wall on (010), with the tetragonal pattern reversed and the polar layers in register, which is locally Pbca", "domains": "B is A under the operation (a,b,−c) about a cation's site of the cubic fluorite. The tetragonal pattern is the oxygen columns' alternating shift along a.", "route": "As the wall moves, the threefold oxygens pass through the cations' plane, into the next tetrahedron along c. A layer that is half switched shears towards the monoclinic phase, and isn't counted as a form of this wall.", "defect": "C in place of O, with a charge of −2", "site": "at (0.25, 0.75, 0.25) of the non-polar parent's cell. The oxygen's site has 3 cation neighbours in A and 3 in B", "method": "Plane-wave PAW DFT at 0 K, with no applied field and no zero-point energy, in our DFT code, whose builds are named with the runs below. The main method is r²SCAN+rVV10, on whose forces the structures were relaxed. The periodic cell has 168 sites and two walls, and is 35 Å long. Its vectors are held at the clean cell's, midway through a step. The defect repeats every 7.3 Å along the wall, one to 53 Å², and every energy is for that area. A uniform background balances its charge, with no correction. Its images make a charged sheet, whose field can attract a wall that is more polarisable than a domain. One wall was put at 4 places, 5.0 Å apart. At each, the defect began on its own site, wherever the switching had carried that, and its diffusion wasn't searched. Deep in a domain the defect lies 12.6 Å or more from either wall. Each time DFT relaxed it, the learned potential PET-MAD then relaxed 11 shaken copies, and DFT tried the lowest other forms that it found, and those from the wall's other places, if any. PET-MAD also relaxed up to 12 starts each time with one nearby oxygen moved by about 1 Å. DFT tried up to three low forms from those, and any like forms from the other places, short of a hop, which lowered none of the structures. Switching carries the defect along, and a wall that leaves it behind wasn't calculated. A wall's stated distance leaves out any slide or lean of under a fifth of a step. At its lowest place, the host's moves and any empty site count from a clean cell whose wall lies only about there, which can shift them by 0.1 Å or more. A climbing elastic band joins each place to the next. It began on the clean wall's path, and on another too where PET-MAD found a lower one from other orders of the moving rows. The values in r²SCAN, PBEsol, LDA and HSE06 are single points on the main method's structures, stretched to each one's own lattice, which tend to agree better than separate relaxations would. Our DFT code's energies are on a shifted 2×2×1 k-mesh, at a cutoff of 540 eV (510 in HSE06). Its search for lower electronic states was on for each of those points, which were closed shells, without spin.", "numerical_checks": "For 55 cases in AlN, GaN and ZnO, a cell of 1.5 or 2 times the area, with longer columns, changed 54 bindings by 0.012 eV on average (7% of their mean size, and 0.15 eV at most, though some under 0.04 eV rose by half or more), and one by 0.22 eV, or 46% (GaN's N vacancy with a charge of +3, which took another form in the wider cell). But the barrier through the defect, less the clean wall's, fell in 46 of the 47 that have one, on average by about 100% of its mean size, and in nine enough to change its sign. For three defects in PbTiO₃, at 2.25 times the area, those two changes were 27% and 87%. For six at HfO₂'s Pbca wall, at twice the area, they were 7% and 104%, and for a charged vacancy the second changed sign. At another of HfO₂'s (010) walls three bindings fell by 8 to 38%, most for a charged vacancy that had held the wall partway through a step. So barriers, and such bindings, hold only for the cell that is named. Other walls of fluorites, and the niobates, hadn't been compared so. In 16 cases VASP's bindings on the same structures differed by 4% on average. Three times as many shaken copies changed none of 15 defects in AlN, HfO₂ and PbTiO₃ by over 1 meV, but shakes can miss a lower form altogether. Only fluorites can have had such starts, and the method says if they did. ", "series": ["The 180° wall on (010), with the tetragonal pattern reversed and the polar layers in register, which is locally Pbca, moving so that the threefold oxygens pass through the cations' plane, into the next tetrahedron along c, in Hf₀.₅Zr₀.₅O₂ (ordered, in planes that alternate along c), on its own relaxed lattice, with a defect at (0.25, 0.75, 0.25) of the non-polar parent's cell, in a supercell of 168 sites, changing the defect", "The 180° wall on (010), with the tetragonal pattern reversed and the polar layers in register, which is locally Pbca, moving so that the threefold oxygens pass through the cations' plane, into the next tetrahedron along c, with C in place of O, with a charge of −2, at (0.25, 0.75, 0.25) of the non-polar parent's cell, in a supercell of 168 sites, changing the crystal"], "lab_check": "No measured wall energy, barrier or binding energy was found for HfO₂ or ZrO₂, so these values are unchecked. Of the first twelve 180° walls calculated in Hf₀.₅Zr₀.₅O₂, the main method's lowest is the one that is locally Pbca, which is the one that has been imaged (PMC8814215). That is a weak test, since earlier calculations agree. A preprint's line scans find more La at two of HfO₂'s walls than in the domains (arXiv:2603.15041), and our mark, set beforehand, was that La paired with a vacancy binds by over 0.05 eV at more than half of the walls. It does so at four of the six that were calculated, one of them by only 0.07 eV, and the other two give no binding, since the vacancy hops. That too is weak, as it tests only a sign, and our rule for telling a hop was settled after those runs.", "frame": "The wall lies in the xy plane, with the domain A above it and B below, and a step moves it upwards, so that B grows. From the non-polar parent, A's cations are shifted against its anions towards +x, and B's towards −x, and at a 90° wall both towards +z as well. A row is a line of atoms along x.", "meanings": "The binding energy is how far the lowest of the wall's places lies below the defect deep in the domain that it prefers. It's about zero or negative for a defect that repels the wall. It's counted from the named site, and another may be far lower even in a domain. The highest climb is the largest rise from any place to a later one as the wall passes, where steps beyond those calculated are taken to have the clean barrier.", "binding_energy_eV": {"r²SCAN+rVV10": 0.005, "r²SCAN": 0.004, "PBEsol": 0.005, "LDA": 0.01, "HSE06": 0.005}, "energy_deep_in_B_less_that_deep_in_A_eV": {"r²SCAN+rVV10": 0.001, "r²SCAN": 0.0, "PBEsol": 0.001, "LDA": 0.001, "HSE06": 0.001}, "clean_wall's_barrier_eV": {"r²SCAN+rVV10": 0.743, "r²SCAN": 0.774, "PBEsol": 0.729, "LDA": 0.766, "HSE06": 0.849}, "barrier_of_the_step_through_the_defect_upwards_and_downwards_eV": {"r²SCAN+rVV10": [0.698, 0.743], "r²SCAN": [0.752, 0.816], "PBEsol": [0.681, 0.719], "LDA": [0.687, 0.712], "HSE06": [0.802, 0.872]}, "highest_climb_to_pass_the_defect_upwards_and_downwards_eV": {"r²SCAN+rVV10": [0.861, 0.863], "r²SCAN": [0.956, 0.951], "PBEsol": [0.874, 0.867], "LDA": [0.859, 0.865], "HSE06": [1.09, 1.085]}, "agreement": "Every method puts the defect's binding energy to the wall within 0.02 of zero. The methods disagree on the sign of the barrier of the step through the defect, as the mean of its two directions, less the clean wall's, and span 116% of the largest value. The methods agree on the sign of the highest climb to pass the defect, in the harder direction, less the clean wall's barrier, and span 59% of the largest value.", "as_the_wall_passes": {"states": ["defect deep in A", "wall 7.5 Å below the defect", "top of band 1", "wall 2.5 Å below the defect", "top of band 2", "wall 2.5 Å above the defect", "top of band 3", "wall 7.5 Å above the defect", "defect deep in B"], "energies_eV": {"r²SCAN+rVV10": [0.0, -0.004, 0.857, 0.04, 0.738, -0.005, 0.785, 0.002, 0.001], "r²SCAN": [0.0, -0.004, 0.952, 0.096, 0.848, 0.032, 0.86, 0.001, 0.0], "PBEsol": [0.0, -0.005, 0.869, 0.061, 0.742, 0.023, 0.802, 0.002, 0.001], "LDA": [0.0, -0.004, 0.855, 0.015, 0.702, -0.01, 0.8, 0.004, 0.001], "HSE06": [0.0, -0.005, 1.085, 0.145, 0.947, 0.074, 0.982, 0.001, 0.001]}}, "in_r²SCAN+rVV10": {"clean_wall_energy_mJ_per_m2": -31, "single_domain": {"lattice_Å": {"a": 5.251, "b": 5.039, "c": 5.063}, "change_of_polarisation_as_the_wall_passes_by_Berry_phases_µC_per_cm2": 134.4}, "deep_in_A": {"C in place of O": {"distances_to_the_nearest_counter_ions_Å": [2.09, 2.12, 2.12, 2.31], "Bader_charge": -1.89}, "furthest_move_of_a_host_atom": "Zr, by 0.48 Å"}, "deep_in_B": {"C in place of O": {"distances_to_the_nearest_counter_ions_Å": [2.09, 2.12, 2.12, 2.32], "Bader_charge": -1.89}, "furthest_move_of_a_host_atom": "Zr, by 0.48 Å"}, "at_the_lowest_of_the_wall's_places": {"C in place of O": {"distances_to_the_nearest_counter_ions_Å": [2.04, 2.08, 2.09, 3.15], "Bader_charge": -1.84}, "furthest_move_of_a_host_atom": "O, by 0.18 Å"}}, "from_the_last_filled_level_to_the_first_empty_one_on_the_k-mesh_deep_in_A_deep_in_B_and_at_the_lowest_place_eV": {"about": "The charged sheet bends the bands across this cell, which can narrow these by 1 eV or more, and in a squat cell its images can widen them. So they're neither the crystal's gap nor a lone defect's level.", "r²SCAN+rVV10": [2.03, 2.02, 1.59], "HSE06": [2.73, 2.72, 2.2], "with_the_walls_and_no_defect": {"r²SCAN+rVV10": 4.6, "HSE06": 5.72}}, "structure_in_r²SCAN+rVV10": {"about": "The atoms within 3.9 Å of the defect at the lowest of the wall's places, in Å from it.", "atoms": ["C 0.000 0.000 0.000", "Hf 0.615 0.822 -1.763", "Hf 0.565 -1.793 0.886", "Zr -1.892 0.397 0.802", "O -0.736 -0.790 2.424", "O -0.039 2.664 -0.920", "O -0.037 -2.698 -0.875", "O -0.742 2.043 1.875", "O 2.553 -1.433 -0.002", "O 2.550 1.289 -0.946", "O 1.810 -0.648 2.335", "O -0.660 -0.748 -2.865", "O -2.717 -1.368 -0.091", "O -2.636 1.296 -0.903", "Zr 3.001 0.442 0.848", "O 1.764 1.893 1.825", "Hf 0.480 0.787 3.136", "Zr -1.875 -2.109 -1.771", "O 1.862 -0.602 -2.798", "Hf 0.507 3.457 0.883", "O -0.652 1.899 -3.236", "O -0.765 -3.270 1.808"]}, "run_times": ["r²SCAN+rVV10 relaxation of the unit cell in our DFT code, with starts or steps proposed by the learned potential PET-MAD, and its Berry phases (12 atoms): 55 s on 8 vCPUs (AMD EPYC).", "r²SCAN+rVV10 relaxations and elastic bands of a clean wall in our DFT code, with starts or steps proposed by the learned potential PET-MAD (84 atoms): 2,424 s on 8 vCPUs (AMD EPYC).", "r²SCAN+rVV10 single points in our DFT code, with a search for lower electronic states (84 atoms): 437 s on 8 vCPUs (AMD EPYC).", "r²SCAN+rVV10 relaxations and elastic bands of the clean wall in the defect's cell, in our DFT code, with starts or steps proposed by the learned potential PET-MAD (168 atoms): 2,375 s on 16 vCPUs (AMD EPYC).", "r²SCAN+rVV10 relaxations of the defect with the wall at one place, in our DFT code, with starts or steps proposed by the learned potential PET-MAD, 6 runs (168 atoms): 247 to 1,728 s each on 16 vCPUs (AMD EPYC, Intel Xeon).", "r²SCAN+rVV10 relaxations in our DFT code, where the defect's forms at the wall's places differed, from each other's (168 atoms): 1,463 s on 16 vCPUs (Intel Xeon).", "a search by the learned potential PET-MAD for forms of the defect with one anion moved far, and r²SCAN+rVV10 relaxations in our DFT code of any low ones, 6 runs (168 atoms): 480 to 2,926 s each on 16 vCPUs (Intel Xeon).", "r²SCAN+rVV10 elastic bands of one step of the wall, in our DFT code, with starts or steps proposed by the learned potential PET-MAD, 3 runs (168 atoms): 1,833 to 3,009 s each on 16 vCPUs (AMD EPYC, Intel Xeon).", "r²SCAN+rVV10 single points in our DFT code, with a search for lower electronic states, 2 runs (168 atoms): 890 to 1,213 s each on 16 vCPUs (AMD EPYC).", "r²SCAN relaxation of the unit cell in our DFT code, with starts or steps proposed by the learned potential PET-MAD, and its Berry phases (12 atoms): 61 s on 8 vCPUs (AMD EPYC).", "r²SCAN single points in our DFT code, with a search for lower electronic states, 2 runs (168 atoms): 510 to 2,078 s each on 16 vCPUs (AMD EPYC, Intel Xeon).", "PBEsol relaxation of the unit cell in our DFT code, with starts or steps proposed by the learned potential PET-MAD, and its Berry phases (12 atoms): 62 s on 8 vCPUs (AMD EPYC).", "PBEsol single points in our DFT code, with a search for lower electronic states, 2 runs (168 atoms): 117 to 365 s each on 16 vCPUs (AMD EPYC).", "LDA relaxation of the unit cell in our DFT code, with starts or steps proposed by the learned potential PET-MAD, and its Berry phases (12 atoms): 55 s on 8 vCPUs (AMD EPYC).", "LDA single points in our DFT code, with a search for lower electronic states, 2 runs (168 atoms): 130 to 706 s each on 16 vCPUs (AMD EPYC, Intel Xeon).", "HSE06 relaxation of the unit cell in our DFT code, with starts or steps proposed by the learned potential PET-MAD (12 atoms): 60 s on 8 vCPUs (AMD EPYC).", "HSE06 single points in our DFT code, with a search for lower electronic states (168 atoms): 93 s on one H200.", "HSE06 single points in our DFT code, with a search for lower electronic states (168 atoms): 172 s on one H100."]}